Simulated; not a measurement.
{"formula": "Ba8AuIn2", "space_group": "C2/m", "property": "magnetic ground state among collinear orders", "method": {"name": "r²SCAN", "program": "dft", "known_error": "On metals with no moment on V to Ni or in an f shell in our tests, it told rightly whether a magnet has a net moment or is an antiferromagnet in 4 of 7, gave moments to 7 of 18 that have no magnetic order, and made weak magnets' moments several times too large. Its competing phases and elements may have used any of our builds. Put on one zero, their energies agreed within 0.13 meV per atom in nine of ten, but about one magnetic run in fifty ended in another state."}, "notes": ["The moments are spins alone, and a site's is that within a sphere whose radius is about 0.4 of its atom's shortest bond.", "A label such as Ba1 counts that element's sites, in the structure's order."], "caution": "Some of these results are doubtful; see the notes after them.", "values": {"magnetic_order": "antiferromagnetic", "kind_of_order_is_decided_in_this_method": true, "net_moment_μB_per_formula_unit": 0.0, "site_moments_μB": {"Ba1": [0.03, -0.03], "Ba2": [0.02, -0.02], "Ba3": [0.05, -0.05], "Ba4": [0.03, -0.03], "In": [0.01, -0.01]}, "list_of_orders": [{"order": "spins opposed in all of the Ba4–Ba4 pairs at 3.86 Å, all of the Ba2–Ba3 pairs at 3.97 Å, all of the Ba1–Ba3 pairs at 4.04 Å, all of the Ba4–Ba4 pairs at 4.61 Å and all of the Ba3–Ba3 pairs at 6.33 Å", "energy_meV_per_magnetic_atom": -4.1}, {"order": "the ground state's order (spins opposed in all of the Ba4–Ba4 pairs at 3.86 Å, all of the Ba1–Ba3 pairs at 4.04 Å, all of the Ba4–Ba4 pairs at 4.61 Å and all of the Ba3–Ba3 pairs at 6.33 Å)", "energy_meV_per_magnetic_atom": -4.0}, {"order": "spins opposed in none of the Ba1–Ba3 pairs at 4.04 Å and all of the Ba3–Ba3 pairs at 6.33 Å", "energy_meV_per_magnetic_atom": -3.5}, {"order": "parallel spins", "energy_meV_per_magnetic_atom": 0}]}, "structure": {"cell": {"a": 21.194, "b": 5.987, "c": 8.186, "beta": 107.33}, "sites": [["Ba", "4i", 0.0978, 0, 0.426], ["Ba", "4i", 0.1567, 0, 0.9569], ["Ba", "4i", 0.291, 0, 0.7044], ["Ba", "4i", 0.4722, 0, 0.2036], ["Au", "2a", 0, 0, 0], ["In", "4i", 0.3162, 0, 0.2937]], "relaxed_in": "r²SCAN", "starting_structure": "a calculated one from the Alexandria database"}, "ground_state": {"method": "r²SCAN", "program": "dft", "energy_above_hull_meV_per_atom": null}, "notes_on_the_results": {"notes": ["By their coarse meshes of k-points, the list's energies can be several meV off.", "Spins are opposed in all of the Ba4–Ba4 pairs at 3.85 Å and in all of the Ba1–Ba3 pairs at 4.05 Å. Each spin is spread over several atoms or lies between them. The spin density's absolute value adds up to 2.06 μB per formula unit, and the moments within atomic spheres, without their signs, to 0.25. The state that counts as parallel spins has a net moment of 0.65 μB per formula unit, though part of that state's own spin density is opposed, so that its absolute value adds up to 1.42. DFT often gives a metal weak moments that the real one lacks, so this one's may not be real.", "This is the lowest state found from 17 collinear starts. The list's distances and energies, per magnetic atom, are from rougher runs with fewer k-points, on the structure relaxed from parallel spins. With the two compared states relaxed and with the full k-points, this state lies 5.2 meV per magnetic atom below parallel spins. Most of the moment lies outside the spheres of the atoms that count as magnetic, so these energies aren't couplings between those atoms' spins. The list leaves out the starts that lost their opposed spins, or that were compared only on other k-points, and some higher states. With the full k-points, the start that is lowest in the list ends 0.5 meV per magnetic atom above this order, before either is relaxed. On the structure relaxed from parallel spins, this order lies 4.3 meV per magnetic atom below them with the full k-points, and 4.3 below them with a finer mesh. The atoms that count as magnetic here are 3/4 of the Ba.", "Its bands and formation energy have no values with spin–orbit coupling, since the run with it ended with other moments than the run without, which may or may not be the coupling's doing."]}}